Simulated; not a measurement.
{"formula": "La2Co3IrP4", "space_group": "P-4m2", "property": "altermagnetism and spin splitting", "method": {"name": "r²SCAN", "program": "dft", "known_error": "Its classing of a given order agreed with a second analysis for all 137 antiferromagnets in our tests, so it is as sure as the calculated order and structure."}, "notes": ["The values leave out spin–orbit coupling.", "The remaining notes are on the crystal's structure and ground state.", "r²SCAN puts the magnetic metals Cr, Fe and Co too low in energy beside many of their compounds, so one that has been made can seem unstable, most of all where that element is among its competing phases.", "r²SCAN can give a metal moments that are too large, or that the real one lacks, and can choose the wrong order."], "structure": {"cell": {"a": 4.081, "c": 9.32}, "sites": [["La", "2g", 0, 0.5, 0.262], ["Co", "1a", 0, 0, 0], ["Co", "2g", 0, 0.5, 0.6064], ["Ir", "1b", 0.5, 0.5, 0], ["P", "1c", 0.5, 0.5, 0.5], ["P", "1d", 0, 0, 0.5], ["P", "2g", 0, 0.5, 0.8641]], "relaxed_in": "r²SCAN", "starting_structure": "a calculated one from the Alexandria database"}, "values": {"is_altermagnet": false, "largest_spin_moment_within_a_sphere_μB": 1.19}, "ground_state": {"method": "r²SCAN", "program": "dft", "energy_above_hull_meV_per_atom": 54, "magnetic_order": "antiferromagnetic"}, "notes_on_the_results": {"notes": ["In the calculated order, spins are opposed in all of the Co1–Co1 pairs at 4.08 Å and in none at 5.77 Å. An element's sites are numbered as they come in the structure. The real crystal's pattern can be another.", "It isn't an altermagnet, since a translation takes one spin's atoms to the other's, which makes the two spins' bands the same at every k-point. None of the orders that were searched is one."]}}